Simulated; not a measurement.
{"formula": "CsYMgS3", "space_group": "Cmcm", "property": "relaxed structure and formation energy", "method": {"name": "r²SCAN+rVV10", "program": "dft"}, "notes": ["A learned potential took the relaxation's first steps, and DFT finished it. No distortion of lower symmetry was looked for, except any that an order of spins or orbitals brings, so the crystal may be unstable against one.", "The hull is built from a list of measured and predicted phases of these elements, in the same method. Most of those were relaxed by a learned potential and then loosely by DFT, which in a few left the potential's cell as it was.", "In our tests the cohesive energies of 22 transition metals missed by 0.4 eV per atom on average, and a compound carries its elements' errors in proportion.", "A label such as S1 counts that element's sites, in the structure's order.", "Our list of phases has no other structure of this formula, so none was compared.", "The gap in r²SCAN+rVV10 is typically 20 to 30% too narrow, by our tests."], "structure": {"cell": {"a": 4.087, "b": 15.264, "c": 10.752}, "sites": [["Cs", "4c", 0, 0.2635, 0.25], ["Y", "4a", 0, 0, 0], ["Mg", "4c", 0, 0.542, 0.25], ["S", "4c", 0, 0.9521, 0.25], ["S", "8f", 0, 0.3844, 0.5535]], "relaxed_in": "r²SCAN+rVV10", "before_relaxation": {"source": "a calculated one from the Open Quantum Materials Database", "space_group": "Cmcm", "cell": {"a": 4.13, "b": 15.594, "c": 10.819}, "sites": [["Cs", "4c", 0, 0.2606, 0.25], ["Y", "4a", 0, 0, 0], ["Mg", "4c", 0, 0.5363, 0.25], ["S", "4c", 0, 0.9486, 0.25], ["S", "8f", 0, 0.3879, 0.5563]]}}, "values": {"formation_energy_eV_per_atom": -1.98, "energy_above_hull_meV_per_atom": 40, "cohesive_energy_eV_per_atom": 4.67, "band_gap_eV": 3.25, "gap_is_direct": false, "least_direct_gap_eV": 3.34, "density_g_per_cm3": 3.39, "volume_Å3_per_atom": 27.95, "magnetic_order": "none", "dimensions_of_bonding": 3, "is_polar": false, "nearest_neighbours_Å": {"Mg–S": 2.39, "Y–S": 2.76, "Cs–S": 3.53}, "neighbours": {"Cs": "8 S (2 at 3.53, 4 at 3.71 and 2 at 3.75 Å)", "Y": "6 S (4 at 2.76 and 2 at 2.79 Å) [YS₆ octahedron, angles 85 to 95°]", "Mg": "4 S (2 at 2.39 and 2 at 2.46 Å) [MgS₄ tetrahedron, angles 105 to 124°]", "S1": "2 Mg at 2.46 Å (112° apart), 2 Y at 2.79 Å and 2 Cs at 3.53 Å", "S2": "1 Mg at 2.39 Å, 2 Y at 2.76 Å and 3 Cs (2 at 3.71 and 1 at 3.75 Å)"}, "shortest_distances_of_other_pairs_Å": {"Y–Mg": 3.44, "Cs–Mg": 3.95}, "lowest_mixture_of_other_formulas": [{"formula": "CsYS2", "space_group": "P6_3/mmc", "share_of_atoms": 0.667, "formation_energy_eV_per_atom": -2.181, "structure_is_by_analogy": true}, {"formula": "MgS", "space_group": "Fm-3m", "share_of_atoms": 0.333, "formation_energy_eV_per_atom": -1.699, "structure_is_from": "the Materials Project"}], "energy_above_that_mixture_meV_per_atom": 40}, "notes_on_the_results": {"notes": ["Through its 6 S, Y shares edges with 2 Y and 4 Mg, and corners with 2 Y (Y–S–Y 150°). Through its 4 S, Mg shares edges with 4 Y, and corners with 2 Mg (Mg–S–Mg 112°). That count leaves out Cs.", "The formation energy is relative to bcc Cs, hcp Y (ferromagnetic in r²SCAN+rVV10, unlike the real metal; the moments lower that metal by about 40 meV per Y atom), hcp Mg and orthorhombic S₈.", "No moments survive from a start with parallel spins.", "The band gap is indirect, from Γ to the zone-boundary point k = (0.5, 0.5, 0). The least direct gap lies at the zone-boundary point k = (0, 1, 0). Here k is in the reciprocal axes of the conventional cell."], "on_the_method": {"known_error": "On compounds with a large volume per atom in our tests, it missed measured formation enthalpies by 0.06 eV per atom and volumes by 1.7% on average. Its competing phases and elements may have used any of our builds. Put on one zero, their energies agreed within 0.13 meV per atom in nine of ten, but about one magnetic run in fifty ended in another state."}}, "run_times": {"relaxation_and_ground_state": ["The learned potential PET-MAD, first guess at the structure, which DFT may not use (12 atoms): 19 s on 4 vCPUs (AMD EPYC).", "r²SCAN+rVV10 single point, 2 runs (12 atoms): 16 s (120 k-points) and 31 s (48 k-points, spin-polarised) on 4 vCPUs (Intel Xeon).", "r²SCAN+rVV10 relaxation (12 atoms, 48 k-points, 5 steps): 6 s on 16 vCPUs (AMD EPYC).", "r²SCAN+rVV10 single point with band energies (12 atoms, 48 k-points, bands at 52 k-points): 9 s on 16 vCPUs (AMD EPYC).", "r²SCAN+rVV10 single point with band energies (12 atoms, 48 k-points, bands at 19 k-points): 15 s on 4 vCPUs (Intel Xeon).", "Together these used 9.4 vCPU-minutes."]}}